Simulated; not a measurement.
{"formula": "KAgFe2Br8", "space_group": "P-3", "property": "refractive index and optical absorption", "method": {"name": "r²SCAN+U+rVV10 by independent particles, moved to HSE06's gap, without excitons, local fields, phonons or spin–orbit coupling", "program": "dft", "known_error": "We have no test on magnets, and in our tests on 54 other crystals with direct gaps over 1.2 eV, it missed the refractive index measured below the gap by 3% on average."}, "notes": ["In a magnet one shift for all transitions is crude, and those within an ion's own shell, which colour many such crystals, are missing. Its magnetic order, with its orbitals, has less symmetry than the given structure, and so adds to any difference between polarisations. Domains, or warmth, would average that part out.", "The onsets share the error of HSE06's gap. In our tests on 44 magnetic insulators of 3d metals, HSE06 missed the measured gap, mostly an edge of absorption, by 0.7 eV on average, and was usually too wide.", "The remaining notes are on the crystal's structure and ground state.", "In our tests on five chlorides and bromides, the gap in r²SCAN with a U was up to 1.5 eV too narrow.", "r²SCAN+U+rVV10 can choose the wrong magnetic order, or give one to a crystal that really has none."], "caution": "Some of these results are doubtful; see the notes after them.", "values": {"refractive_index_at_long_wavelengths": 2.04, "electronic_permittivity": 4.15, "refractive_index_at_589_nm": 2.28, "refractive_index_at_589_nm_by_polarisation": {"across c": 2.3, "along c": 2.23}, "birefringence_at_long_wavelengths": 0.025, "birefringence_at_589_nm": 0.082, "abbe_number": null, "onset_of_direct_absorption_at_1_per_μm_eV": 2.44, "onset_above_band_gap_eV": 0.01, "onset_of_direct_absorption_at_10_per_μm_eV": 2.57, "direct_absorption_at_589_nm_per_μm": 0, "efficiency_of_an_ideal_solar_cell_0.5_μm_thick_by_direct_absorption_percent": 13.1}, "structure": {"cell": {"a": 6.671, "c": 9.528}, "sites": [["K", "1a", 0, 0, 0], ["Ag", "1b", 0, 0, 0.5], ["Fe", "2d", "1/3", "2/3", 0.2492], ["Br", "2d", "1/3", "2/3", 0.0029], ["Br", "6g", -0.0069, 0.3308, 0.3212]], "relaxed_in": "r²SCAN+U+rVV10 (U = 2.5 eV on Fe)", "starting_structure": "a calculated one from the Alexandria database"}, "ground_state": {"method": "r²SCAN+U+rVV10", "program": "dft", "energy_above_hull_meV_per_atom": 21, "magnetic_order": "antiferromagnetic"}, "notes_on_the_results": {"notes": ["Every transition is moved up by 0.82 eV, which makes the least direct gap 2.44 eV, as in HSE06. That is also its band gap, to within 0.02 eV.", "The transition across r²SCAN+U+rVV10's least direct gap is weak: its Kane energy 2|p|²/m is 0.06 eV, as a mean over polarisations (0.09 across c and 0.00 along c). That is summed over the 2 transitions within about 0.03 eV of the lowest. No transition at that point up to 3.0 eV higher has a mean Kane energy of 1 eV.", "The polarisations' onsets lie close together: their spread, from where one reaches 1 per μm to where all do, is 0.07 eV.", "Up to 9 eV, the mean ε₂, smoothed by 0.1 eV, has 5 peaks, of which the lowest in energy and the most prominent are 5.0 at 2.8 eV, 3.4 at 3.7 eV, 1.1 at 6.1 eV and 2.7 at 6.8 eV.", "The mean index rises by 0.6134 from 656 to 486 nm, for an Abbe number of 2.1, which doesn't count, since the crystal absorbs at or near those wavelengths.", "Sunlight (AM1.5G) offers 7.1 mA/cm² above the band gap of 2.43 eV, of which a film 500 nm thick on a mirror, with no reflection at its front, absorbs 6.7. With only the radiative loss of a perfect absorber with that gap, a film's efficiency would be 13.1%.", "The order of its spins splits polarisations that the given structure makes alike, so the spread of the onsets is unsure, and the birefringence may owe something to that order."]}, "run_times": {"this_property": ["HSE06 single point with band energies (24 atoms, 12 k-points, bands at 7 k-points, spin-polarised): 2.2 min on 32 vCPUs (Intel Xeon).", "r²SCAN+U+rVV10 single point with independent-particle optics (24 atoms, 72 k-points, 264 bands, k·p interpolation between the k-points, spin-polarised): 3.2 min on 16 vCPUs (Intel Xeon).", "r²SCAN+U+rVV10 single point with independent-particle optics (24 atoms, 72 k-points, 1 k-point for the optics, 66 empty bands, spin-polarised): 3.9 min on 16 vCPUs (Intel Xeon).", "Together these used 3.0 vCPU-hours."]}}